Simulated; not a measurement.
{"formula": "AgSbS2", "space_group": "P2_1/m", "property": "Mössbauer parameters", "of": {"nucleus": "121Sb"}, "method": {"name": "r²SCAN+rVV10", "program": "dft", "known_error": "In our tests its isomer shifts missed 16 measured ones by 0.5 mm/s on average, and its quadrupole couplings missed 83 measured ones of various elements, three of them Sb's, by 10% in the median."}, "notes": ["The parameters are for atoms at rest. Velocities are for the γ ray of 37.13 keV. The coupling is eQVzz, for the ground level's tabulated quadrupole moment Q of −543 mb (Stone, IAEA, INDC(NDS)-0833, 2021).", "The isomer shift is against InSb, from the density at the nucleus by a straight line that is fitted to the measured shifts of 16 sites. In our tests that line put InSb itself at +0.47 mm/s, and not at zero. How well it ranks similar crystals hasn't been tested.", "Spin–orbit coupling is left out, which can move the gradients at and beside Sb. In our tests it moved some heavy elements' by next to nothing, and Bi's in Bi₂Se₃ by over half.", "The remaining notes are on the crystal's structure and ground state.", "r²SCAN+rVV10 puts Cu's and Ag's filled d levels too high, so such a compound's gap is typically 0.6 to 1.1 eV too narrow, and can close."], "caution": "The crystal's structure or ground state is in some doubt; see the notes after the results.", "values": {"sites": {"Sb": {"isomer_shift_mm_per_s": -5.4, "quadrupole_coupling_mm_per_s": 9.49, "Vzz_1e21_V_per_m2": -21.6, "asymmetry": 0.15, "Vzz_axis": "at 24° to its shortest bond (to S)"}}}, "structure": {"cell": {"a": 7.788, "b": 3.852, "c": 6.059, "beta": 82.1}, "sites": [["Ag", "2e", -0.0506, 0.25, 0.1906], ["Sb", "2e", 0.5925, 0.25, 0.7108], ["S", "2e", 0.1879, 0.25, 0.4067], ["S", "2e", 0.6611, 0.25, 0.0929]], "relaxed_in": "r²SCAN+rVV10", "starting_structure": "a calculated one from the Alexandria database"}, "ground_state": {"method": "r²SCAN+rVV10", "program": "dft", "energy_above_hull_meV_per_atom": 45, "magnetic_order": "none"}, "notes_on_the_results": {"notes": ["By Löwdin's projections, Sb's valence shell holds 1.83 s and 2.44 p electrons, of which the p orbital along the axis of Vzz holds 0.92 electrons, and the two across it 0.76 each on average. These counts move charge from anions to cations, so they compare only between sites with like neighbours, and to about 0.03 electron. In our tests an imbalance of under 0.2 electron followed the gradient poorly. In a few test crystals an s electron was worth about −19 mm/s of shift, and a p electron +1.", "The remaining notes are on the crystal's structure and ground state.", "The crystal's relaxation moved far from the starting structure.", "The crystal lies 45 meV per atom above another structure of this formula, a measured one (COD 9002733) in space group C2/c."]}, "run_times": {"this_property": ["r²SCAN+rVV10 single point with electric field gradients (8 atoms, 210 k-points): 11 s on 4 vCPUs (AMD EPYC).", "r²SCAN+rVV10 single point (8 atoms, 210 k-points): 15 s on 4 vCPUs (AMD EPYC).", "Together these used 1.7 vCPU-minutes."]}}